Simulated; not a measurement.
{"formula": "PtSbTe", "space_group": "Pmn2_1", "property": "Mössbauer parameters", "of": {"nucleus": "121Sb"}, "method": {"name": "r²SCAN+rVV10", "program": "dft", "known_error": "In our tests its isomer shifts missed 16 measured ones by 0.5 mm/s on average, and its quadrupole couplings missed 83 measured ones of various elements, three of them Sb's, by 10% in the median."}, "notes": ["The parameters are for atoms at rest. Velocities are for the γ ray of 37.13 keV. The coupling is eQVzz, for the ground level's tabulated quadrupole moment Q of −543 mb (Stone, IAEA, INDC(NDS)-0833, 2021).", "The isomer shift is against InSb, from the density at the nucleus by a straight line that is fitted to the measured shifts of 16 sites. In our tests that line put InSb itself at +0.47 mm/s, and not at zero. How well it ranks similar crystals hasn't been tested.", "Spin–orbit coupling is left out, which can move the gradients at and beside Pt, Sb and Te. In our tests it moved some heavy elements' by next to nothing, and Bi's in Bi₂Se₃ by over half."], "caution": "The crystal's structure or ground state is in some doubt; see the notes after the results.", "values": {"sites": {"Sb": {"isomer_shift_mm_per_s": -1.84, "quadrupole_coupling_mm_per_s": -9.98, "Vzz_1e21_V_per_m2": 22.8, "asymmetry": 0.03, "Vzz_axis": "towards a neighbouring Te"}}}, "structure": {"cell": {"a": 4.159, "b": 5.464, "c": 6.536}, "sites": [["Pt", "2a", 0, 0.2373, 0], ["Sb", "2a", 0, 0.0308, 0.3692], ["Te", "2a", 0, 0.4639, 0.6297]], "relaxed_in": "r²SCAN+rVV10", "starting_structure": "a calculated one from the Alexandria database"}, "ground_state": {"method": "r²SCAN+rVV10", "program": "dft", "energy_above_hull_meV_per_atom": 70, "magnetic_order": "none"}, "notes_on_the_results": {"notes": ["By Löwdin's projections, Sb's valence shell holds 1.79 s and 3.15 p electrons, of which the p orbital along the axis of Vzz holds 0.90 electrons, and the two across it 1.12 each on average. These counts move charge from anions to cations, so they compare only between sites with like neighbours, and to about 0.03 electron. In our tests such counts followed large changes of a gradient, but not always those of about 10%. In a few test crystals an s electron was worth about −19 mm/s of shift, and a p electron +1.", "The remaining notes are on the crystal's structure and ground state.", "Another structure of this formula, one from the Materials Project in space group P2_13, lies 21 meV per atom below the crystal."]}, "run_times": {"this_property": ["r²SCAN+rVV10 single point with electric field gradients, 2 runs (6 atoms): 15 s (1,232 k-points) and 19 s (2,700 k-points) on 16 vCPUs (AMD EPYC).", "r²SCAN+rVV10 single point (6 atoms, 588 k-points): 34 s on 4 vCPUs (AMD EPYC).", "Together these used 11 vCPU-minutes."]}}